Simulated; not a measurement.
{"series": "Reduction of M(V) with only water's ligands, at a net charge of −1, to M(III), with a proton for each electron", "what_changes": "the element M", "about": "These values are gathered from the members' own records, and the series may have further members that aren't given here. A pair of members is compared in the methods that have both. The methods disagree on it if two put it in opposite orders, each by more than any stated margin, and it's otherwise too close to tell if one is within that margin. Signs are counted likewise. A percentage is null where the mean size is within the margin. Agreement between methods doesn't show that they're right.", "quantities": [{"quantity": "standard potential against the hydrogen electrode, in V, with 12 outer waters", "methods_and_checks": ["Single points in def2-TZVPD and SMD water, with any CCSD(T) in a local approximation (DLPNO) and near its basis limit, on B3LYP-D4's structures and vibrations of the lowest forms that a learned potential proposed, at 25 °C. Any CCSD(T) has ωB97M-V's outer waters. All methods share their arrangements, which scatter by about 6 kJ/mol a solute, so small differences between members may be chance. Against 76 potentials that were measured, or follow from measured constants, ωB97M-V's values with 12 outer waters were 0.20 V off on average (34% of their mean size), with a mean error of +0.12. The other methods' average misses were: PBE0-D3(BJ) 0.19, r²SCAN-D4 0.31, CCSD(T) 0.08 (on 12). Between like-charged cases that differ only in the ion or the ligand, the 104 changes were off by 35% of their measured mean size, and 96% of the 83 of 0.2 V or more had the right sign. Within one oxidation state, the 46 changes were off by 14% of their measured mean size, and 100% of the 35 of 0.2 V or more had the right sign. The check of ωB97M-V, whose marks were 0.3 V, 50% and 85%, was passed."], "members": [{"member": "As", "note": "[AsO₂(OH)₂]⁻ + 2 H⁺ + 2 e⁻ ⇌ [AsO(OH)₂]⁻ + H₂O.", "ωB97M-V": 0.28, "PBE0-D3(BJ)": 0.27, "r²SCAN-D4": 0.21, "CCSD(T)": 0.3}, {"member": "Sb", "note": "[Sb(OH)₆]⁻ + 2 H⁺ + 2 e⁻ ⇌ [Sb(OH)₄]⁻ + 2 H₂O.", "ωB97M-V": 0.29, "PBE0-D3(BJ)": 0.39, "r²SCAN-D4": 0.23, "CCSD(T)": 0.25}], "agreement": {"margin": 0.05, "all methods": {"on_each_member's_sign": {"agree": 2, "disagree": 0}, "on_each_pair's_order": {"agree": 0, "disagree": 0, "too_close_to_tell": 1}}, "PBE0-D3(BJ) against ωB97M-V": {"on_each_member's_sign": {"agree": 2, "disagree": 0}, "on_each_pair's_order": {"agree": 0, "disagree": 0, "too_close_to_tell": 1}, "mean_difference": 0.045, "mean_absolute_difference_as_percent_of_the_mean_size": 19.3, "mean_absolute_difference_in_changes_between_members_as_percent_of_their_mean_size": null}, "r²SCAN-D4 against ωB97M-V": {"on_each_member's_sign": {"agree": 2, "disagree": 0}, "on_each_pair's_order": {"agree": 0, "disagree": 0, "too_close_to_tell": 1}, "mean_difference": -0.065, "mean_absolute_difference_as_percent_of_the_mean_size": 22.8, "mean_absolute_difference_in_changes_between_members_as_percent_of_their_mean_size": null}, "CCSD(T) against ωB97M-V": {"on_each_member's_sign": {"agree": 2, "disagree": 0}, "on_each_pair's_order": {"agree": 0, "disagree": 0, "too_close_to_tell": 1}, "mean_difference": -0.01, "mean_absolute_difference_as_percent_of_the_mean_size": 10.5, "mean_absolute_difference_in_changes_between_members_as_percent_of_their_mean_size": null}}}, {"quantity": "standard potential against the hydrogen electrode, in V, with no outer waters", "methods_and_checks": ["Single points in def2-TZVPD and SMD water, with any CCSD(T) in a local approximation (DLPNO) and near its basis limit, on B3LYP-D4's structures and vibrations of the lowest forms that a learned potential proposed, at 25 °C. Each species' form was chosen by ωB97M-V, allowing for outer waters, and so needn't be its lowest without them, or in another method. Against 76 potentials that were measured, or follow from measured constants, ωB97M-V's values with no outer waters were 0.47 V off on average (83% of their mean size), with a mean error of +0.43. The other methods' average misses were: PBE0-D3(BJ) 0.36, r²SCAN-D4 0.27, LC-ωPBE-D3(BJ) 0.44, CCSD(T) 0.29 (on 12). Between like-charged cases that differ only in the ion or the ligand, the 104 changes were off by 29% of their measured mean size, and 99% of the 83 of 0.2 V or more had the right sign. Within one oxidation state, the 46 changes were off by 18% of their measured mean size, and 100% of the 35 of 0.2 V or more had the right sign. The check of ωB97M-V, whose marks were 0.3 V, 50% and 85%, was missed."], "members": [{"member": "As", "note": "[AsO₂(OH)₂]⁻ + 2 H⁺ + 2 e⁻ ⇌ [AsO(OH)₂]⁻ + H₂O.", "ωB97M-V": 0.35, "PBE0-D3(BJ)": 0.33, "r²SCAN-D4": 0.25, "LC-ωPBE-D3(BJ)": 0.27, "CCSD(T)": 0.37}, {"member": "Sb", "note": "[Sb(OH)₆]⁻ + 2 H⁺ + 2 e⁻ ⇌ [Sb(OH)₄]⁻ + 2 H₂O.", "ωB97M-V": 0.36, "PBE0-D3(BJ)": 0.39, "r²SCAN-D4": 0.25, "LC-ωPBE-D3(BJ)": 0.27, "CCSD(T)": 0.32}], "agreement": {"margin": 0.05, "all methods": {"on_each_member's_sign": {"agree": 2, "disagree": 0}, "on_each_pair's_order": {"agree": 0, "disagree": 0, "too_close_to_tell": 1}}, "PBE0-D3(BJ) against ωB97M-V": {"on_each_member's_sign": {"agree": 2, "disagree": 0}, "on_each_pair's_order": {"agree": 0, "disagree": 0, "too_close_to_tell": 1}, "mean_difference": 0.005, "mean_absolute_difference_as_percent_of_the_mean_size": 7.0, "mean_absolute_difference_in_changes_between_members_as_percent_of_their_mean_size": null}, "r²SCAN-D4 against ωB97M-V": {"on_each_member's_sign": {"agree": 2, "disagree": 0}, "on_each_pair's_order": {"agree": 0, "disagree": 0, "too_close_to_tell": 1}, "mean_difference": -0.105, "mean_absolute_difference_as_percent_of_the_mean_size": 29.6, "mean_absolute_difference_in_changes_between_members_as_percent_of_their_mean_size": null}, "LC-ωPBE-D3(BJ) against ωB97M-V": {"on_each_member's_sign": {"agree": 2, "disagree": 0}, "on_each_pair's_order": {"agree": 0, "disagree": 0, "too_close_to_tell": 1}, "mean_difference": -0.085, "mean_absolute_difference_as_percent_of_the_mean_size": 23.9, "mean_absolute_difference_in_changes_between_members_as_percent_of_their_mean_size": null}, "CCSD(T) against ωB97M-V": {"on_each_member's_sign": {"agree": 2, "disagree": 0}, "on_each_pair's_order": {"agree": 0, "disagree": 0, "too_close_to_tell": 1}, "mean_difference": -0.01, "mean_absolute_difference_as_percent_of_the_mean_size": 8.5, "mean_absolute_difference_in_changes_between_members_as_percent_of_their_mean_size": null}}}]}